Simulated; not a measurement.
{"formula": "C7H14ClN10O6Sm", "space_group": "P-1", "property": "effective masses", "method": {"name": "r²SCAN+rVV10 without spin–orbit coupling or phonons, as the bare bands' conductivity masses, averaged over each edge's carriers at 300 K", "program": "Our DFT code and BoltzTraP2 26.3.1"}, "notes": ["A carrier's mass is the harmonic mean over directions.", "The distance to the next band is the least at one k-point, among the states within 0.1 eV of the edge.", "A density-of-states mass gives the effective density of states at 300 K, and can lie under the conductivity mass where a band isn't parabolic.", "Real 4f levels, which are left out, can lie within the gap, and then take the place of a band edge.", "Values are capped at 50 mₑ. A heavier mass is only rough, and the interpolation's noise can make it far too light.", "Coordinates of k are in the reciprocal axes of the conventional cell.", "The remaining notes are on the crystal's structure and ground state.", "Sm is calculated as trivalent, with its 4f electrons held in the core, so their moment and levels are left out. Its PAW file is pslibrary's, regenerated with an added f projector that was set by agreement with VASP.", "Sm's empty 4f level may really lie below the conduction band, and narrow the gap.", "The gap in r²SCAN+rVV10 is usually too narrow, unless a real 4f level lies inside it."], "caution": "Some of these results are doubtful; see the notes after them.", "values": {"electron_mass_mₑ": 16, "electron_masses_by_direction_mₑ": {"at 9° from [1−10]": 8.8, "at 7° from [101]": 22, "at 15° from [11−1]": 40}, "electron_mass_within_layers_mₑ": 21, "electron_density_of_states_mass_mₑ": 9.9, "effective_density_of_conduction_states_at_300_K_per_cm3": 7.8e+20, "conduction_bottom_at": "Γ", "distance_to_the_next_conduction_band_eV": 0.0, "hole_mass_mₑ": 28, "hole_masses_by_direction_mₑ": {"along [10−1]": 10, "at 7° from b": "over 50", "at 12° from [1−11]": "over 50"}, "hole_mass_within_layers_mₑ": 31, "hole_density_of_states_mass_mₑ": 14, "effective_density_of_valence_states_at_300_K_per_cm3": 1.3e+21, "valence_top_at": "zone-boundary point k = (0, 0, 0.5)", "distance_to_the_next_valence_band_eV": 0.04}, "structure": {"cell": {"a": 8.777, "b": 9.827, "c": 9.984, "alpha": 65.16, "beta": 85.29, "gamma": 71.36}, "sites": [["Sm", "2i", 0.1095, 0.1759, 0.0605], ["C", "2i", 0.0866, 0.548, 0.7975], ["C", "2i", 0.1238, 0.0405, 0.7784], ["C", "2i", 0.1744, 0.6359, 0.6682], ["C", "2i", 0.2413, 0.102, 0.6672], ["C", "2i", 0.3009, 0.5893, 0.0327], ["C", "2i", 0.3293, 0.4419, 0.5627], ["C", "2i", 0.3705, 0.912, 0.5499], ["O", "2i", -0.009, 0.6284, 0.8571], ["O", "2i", 0.0725, 0.9379, 0.7722], ["O", "2i", 0.0869, 0.0994, 0.871], ["O", "2i", 0.1212, 0.4022, 0.837], ["O", "2i", 0.1626, 0.691, 0.0686], ["O", "2i", 0.2694, 0.8989, 0.1341], ["N", "2i", 0.1183, 0.6369, 0.4332], ["N", "2i", 0.1852, 0.1342, 0.4193], ["N", "2i", 0.1825, 0.5523, 0.362], ["N", "2i", 0.21, 0.5701, 0.5605], ["N", "2i", 0.2357, 0.054, 0.3419], ["N", "2i", 0.2687, 0.0473, 0.5516], ["N", "2i", 0.3126, 0.4303, 0.4367], ["N", "2i", 0.3511, 0.915, 0.4173], ["N", "2i", 0.4467, 0.3493, 0.6699], ["N", "2i", 0.4692, 0.794, 0.6635], ["H", "2i", 0.1031, 0.7595, 0.6126], ["H", "2i", 0.1503, 0.6346, 0.1772], ["H", "2i", 0.1918, 0.2301, 0.6152], ["H", "2i", 0.217, 0.8375, 0.1092], ["H", "2i", 0.2883, 0.6289, 0.7122], ["H", "2i", 0.2772, 0.4833, 0.0417], ["H", "2i", 0.3561, 0.0694, 0.7261], ["H", "2i", 0.3282, 0.6556, 0.9201], ["H", "2i", 0.3678, 0.8917, 0.0803], ["H", "2i", 0.4041, 0.556, 0.1072], ["H", "2i", 0.4166, 0.3292, 0.7754], ["H", "2i", 0.4435, 0.2881, 0.3629], ["H", "2i", 0.4976, 0.8161, 0.7475], ["H", "2i", 0.473, 0.7451, 0.3435], ["Cl", "2i", 0.4301, 0.1756, 0.0434]], "relaxed_in": "r²SCAN+rVV10", "starting_structure": "a measured one from the Crystallography Open Database"}, "ground_state": {"method": "r²SCAN+rVV10", "program": "our DFT code", "energy_above_hull_meV_per_atom": 209, "magnetic_order_without_4f_moments": "none"}, "notes_on_the_results": {"notes": ["Holes, whose edge lies at the zone-boundary point k = (0, 0, 0.5): 10.1 mₑ along [10−1], 150 at 7° from b and 480 at 12° from [1−11], with a harmonic mean of 27.7. Within the layers the mass runs from 17.1 mₑ at 10° from the normal to the ab plane to 150 at 9° from b, with a harmonic mean of 30.6, or 25.5 with the heavier counted as 50. Their density-of-states mass, with all bands and valleys, is 13.7 mₑ. At the edge's own wavevector, the next band lies 0.11 eV lower. Among the states within 0.1 eV of the edge, that vertical distance falls to about 0.04 eV.", "HSE06 puts the valence top at zone-boundary point k = (0.5, 0, 0), so the holes' masses may differ from these."], "on_the_method": {"known_error": "We have no test on bands as narrow as its electrons' and holes', whose masses depend strongly on the functional, and whose real carriers often hop as small polarons."}}, "run_times": {"this_property": ["Our DFT code, r²SCAN+rVV10 single point with band energies, 6 runs (78 atoms, 18 k-points): from 12 s (bands at 1 k-point) to 2.0 min (bands at 320 k-points) on 16 vCPUs (AMD EPYC), summing to 6.4 min.", "BoltzTraP2, band interpolation and Boltzmann transport (78 atoms, 8 bands, 333 irreducible k-points): 7 s on 4 vCPUs (Intel Xeon).", "Together these used 1.7 vCPU-hours."]}}